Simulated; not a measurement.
{"formula": "Be2TeS", "space_group": "I-42d", "property": "electronic permittivity and Born charges", "method": {"name": "HSE06 perturbation theory, with the ions held, on the structure from r²SCAN", "program": "dft", "known_error": "In our tests of HSE06 on 19 crystals without moments, the electronic permittivity was typically 2% from the measured one, and at worst 35% too low."}, "notes": ["Those differ slightly, which adds to the error of any difference between the runs, and can by itself fail a check.", "The indices and the reflectance, at normal incidence, hold well below the gap and above the vibrations, and the polarisability is by Clausius and Mossotti's relation. A single permittivity is a mean over directions, and the single index and the reflectance follow from the mean electronic permittivity. The principal indices are listed lowest first, and the birefringence is their spread.", "Tensors have x along a and y in the plane of a and b, and a Born tensor is that of the atom at its site's listed position, with a row for each direction of the field.", "The structure's stability wasn't tested in HSE06.", "The values leave out spin–orbit coupling.", "The remaining notes are on the crystal's structure and ground state.", "The gap in r²SCAN is typically 20 to 30% too narrow, by our tests.", "With spin–orbit coupling a gap in r²SCAN is usually too narrow, so it needn't be nearer the real one than the gap without."], "caution": "Some of these results are doubtful; see the notes after them.", "values": {"electronic_permittivity": 6.06, "refractive_index": 2.46, "principal_refractive_indices": [2.459, 2.459, 2.465], "birefringence": 0.006, "reflectance_below_the_gap": 0.178, "electronic_polarisability_Å3_per_formula_unit": 10.9, "electronic_permittivity_tensor": [[6.05, 0, 0], [0, 6.05, 0], [0, 0, 6.08]], "born_charges_e": [{"site": "Be", "mean": 1.59, "tensor": [[1.64, 0, 0], [0, 1.58, -0.09], [0, -0.02, 1.54]]}, {"site": "Te", "mean": -1.21, "tensor": [[-1.29, -0.05, 0], [0.05, -1.29, 0], [0, 0, -1.05]]}, {"site": "S", "mean": -1.97, "tensor": [[-1.94, -0.02, 0], [0.02, -1.94, 0], [0, 0, -2.04]]}]}, "structure": {"cell": {"a": 5.266, "c": 10.492}, "sites": [["Be", "8d", 0.2965, 0.25, 0.125], ["Te", "4a", 0, 0, 0], ["S", "4b", 0, 0, 0.5]], "relaxed_in": "r²SCAN", "starting_structure": "a calculated one from the Alexandria database"}, "ground_state": {"method": "r²SCAN", "program": "dft", "energy_above_hull_meV_per_atom": 72, "magnetic_order": "none"}, "notes_on_the_results": {"notes": ["The field's k-mesh was a little too coarse. So HSE06's response is corrected by two thirds of the change that r²SCAN shows from that mesh to a converged one, since HSE06's electronic permittivity changed by about that share in our tests. Uncorrected, the mean electronic permittivity is 5.89."]}, "run_times": {"this_property": ["HSE06 single point (8 atoms, 32 k-points): 9 s on 16 vCPUs (AMD EPYC).", "HSE06 DFPT permittivity and Born charges with their ground state (8 atoms, 32 k-points): 4.0 min on 16 vCPUs (AMD EPYC).", "r²SCAN DFPT permittivity and Born charges with their ground state (8 atoms, 32 k-points): 33 s on 4 vCPUs (AMD EPYC).", "r²SCAN DFPT permittivity and Born charges with their ground state (8 atoms, 5×5×5 k-mesh, further k-points of its own for the field's response): 10 s on 16 vCPUs (AMD EPYC).", "Together these used 72 vCPU-minutes."]}}